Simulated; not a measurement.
{"formula": "Nd2GdAuO6", "space_group": "P-1", "property": "relaxed structure and formation energy", "method": {"name": "r²SCAN", "program": "our DFT code", "known_error": "On compounds of trivalent lanthanides with 4f in the core in our tests, it missed measured volumes by 1.5% and five formation enthalpies by 0.1 eV per atom on average. Its competing phases and elements may have used any of our builds. Put on one zero, their energies agreed within 0.13 meV per atom in nine of ten, but about one magnetic run in fifty ended in another state."}, "notes": ["A learned potential took the relaxation's first steps, and DFT finished it. No distortion of lower symmetry was looked for, except any that an order of spins or orbitals brings, so the crystal may be unstable against one.", "The hull is built from a list of measured and predicted phases of these elements, in the same method. Most of those were relaxed by a learned potential and then loosely by DFT, which in a few left the potential's cell as it was.", "A label such as O1 counts that element's sites, in the structure's order.", "Our list of phases has no other structure of this formula, so none was compared.", "Nd is calculated as trivalent, with its 4f electrons held in the core, so their moment and levels are left out. Its PAW file is pslibrary's, regenerated with an added f projector that was set by agreement with VASP.", "Holding 4f in the core leaves false steps in formation energy from one lanthanide to the next. In our tests against measurement, and relative to La₂O₃, the sesquioxides in plain r²SCAN are bound too weakly by 0.4 eV for each Pr, 0.25 for Nd and 0.1 for Sm, and too strongly by up to 0.1 for Tb to Er and 0.2 for Tm. Gd's and Lu's, with 4f in the valence, are 0.15 and 0.2 too weak on that scale. The steps are smaller in alloys. The energy above the hull mostly cancels these steps. A frozen 4f shell overstates the lanthanides' contraction. In our r²SCAN tests against measured cells, insulators' volumes were typically 2% too large with Pr or Nd and 1 to 2% too small with Dy to Tm, against 0.5% too large with Y, La or Lu.", "Its gap is called direct or indirect in the zone of the magnetic cell, which is twice as large as the crystal's primitive cell and folds its bands.", "The gap in r²SCAN is usually too narrow, but the 4f levels that are left out, above all Pr's and Tb's, can really lie inside a wide gap, and make the real one narrower still.", "The calculation leaves out spin–orbit coupling, which may narrow its gap.", "r²SCAN can choose the wrong magnetic order, or give one to a crystal that really has none."], "structure": {"cell": {"a": 3.722, "b": 5.65, "c": 7.221, "alpha": 89.89, "beta": 77.57, "gamma": 89.02}, "sites": [["Nd", "2i", 0.3932, 0.5303, 0.2659], ["Gd", "1a", 0, 0, 0], ["Au", "1b", 0, 0, 0.5], ["O", "2i", 0.1224, 0.1942, 0.7089], ["O", "2i", 0.1579, 0.696, 0.6086], ["O", "2i", 0.4812, 0.2511, 0.024]], "relaxed_in": "r²SCAN", "before_relaxation": {"source": "a calculated one from the Open Quantum Materials Database", "space_group": "P-1", "cell": {"a": 3.697, "b": 5.648, "c": 7.168, "alpha": 89.93, "beta": 77.06, "gamma": 89.02}, "sites": [["Nd", "2i", 0.3912, 0.5293, 0.2646], ["Gd", "1a", 0, 0, 0], ["Au", "1b", 0, 0, 0.5], ["O", "2i", 0.1287, 0.1966, 0.7098], ["O", "2i", 0.1618, 0.6955, 0.6119], ["O", "2i", 0.4818, 0.2501, 0.0239]]}}, "values": {"formation_energy_eV_per_atom": -2.868, "energy_above_hull_meV_per_atom": 1, "band_gap_eV": 2.2, "gap_is_direct": false, "least_direct_gap_eV": 2.3, "density_g_per_cm3": 8.27, "volume_Å3_per_atom": 14.83, "magnetic_order_without_the_4f_moments_of_Nd": "antiferromagnetic", "kind_of_order_is_decided_in_this_method": true, "net_moment_without_the_4f_moments_of_Nd_μB_per_formula_unit": 0.0, "dimensions_of_bonding": 3, "is_polar": false, "nearest_neighbours_Å": {"Au–O": 2.0, "Nd–O": 2.32, "Gd–O": 2.33}, "neighbours": {"Nd": "7 O at 2.32 to 2.61 Å", "Gd": "6 O (2 at 2.33, 2 at 2.34 and 2 at 2.35 Å)", "Au": "4 O (2 at 2.00 and 2 at 2.02 Å) [AuO₄ square]", "O1": "1 Au at 2.00 Å, 1 Gd at 2.33 Å and 2 Nd at 2.43 and 2.44 Å", "O2": "1 Au at 2.02 Å and 3 Nd (1 at 2.41, 1 at 2.44 and 1 at 2.61 Å)", "O3": "2 Nd at 2.32 and 2.39 Å and 2 Gd at 2.34 and 2.35 Å"}, "shortest_distances_of_other_pairs_Å": {"Nd–Au": 3.3, "Gd–Au": 3.61, "Nd–Nd": 3.65, "Gd–Gd": 3.72, "Au–Au": 3.72, "Nd–Gd": 3.73}, "lowest_mixture_of_other_formulas": [{"formula": "Nd3AuO6", "space_group": "P-1", "share_of_atoms": 0.667, "formation_energy_eV_per_atom": -2.851, "structure_is_by_analogy": true}, {"formula": "Gd3AuO6", "space_group": "P-1", "share_of_atoms": 0.333, "formation_energy_eV_per_atom": -2.904, "structure_is_from": "the Materials Project"}], "energy_above_that_mixture_meV_per_atom": 1}, "notes_on_the_results": {"notes": ["Through its 7 O, Nd shares edges with 5 Nd, 2 Gd and 1 Au, and corners with 2 Gd and 3 Au. Through its 6 O, Gd shares edges with 4 Nd and 2 Gd, and corners with 4 Nd and 2 Au. Through its 4 O, Au shares edges with 2 Nd, and corners with 6 Nd and 2 Gd.", "The formation energy is relative to double hcp Nd, ferromagnetic hcp Gd, fcc Au and O₂ molecules.", "A further run with spin–orbit coupling gave no result, since in it the electrons did not reach self-consistency."]}, "run_times": {"relaxation_and_ground_state": ["The learned potential PET-OMat, first guess at the structure, which DFT may not use (10 atoms): 9 s on 4 vCPUs (AMD EPYC).", "Our DFT code, r²SCAN single point, 9 runs (10 atoms, spin-polarised): from 17 s to 27 s (both of those: 72 k-points, light settings) on 4 vCPUs (Intel Xeon), summing to 3.4 min.", "Our DFT code, r²SCAN single point, 10 runs (spin-polarised): from 7 s (20 atoms, 36 k-points, light settings) to 2.1 min (20 atoms, 128 k-points) on 16 vCPUs (Intel Xeon), summing to 4.5 min.", "Our DFT code, r²SCAN relaxation (10 atoms, 72 k-points, spin-polarised, 6 steps): 19 s on 16 vCPUs (Intel Xeon).", "Our DFT code, r²SCAN single point with band energies, 3 runs (20 atoms, 128 k-points, spin-polarised): from 28 s (bands at 30 k-points) to 67 s (bands at 154 k-points) on 16 vCPUs, summing to 2.4 min."]}}